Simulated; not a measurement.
{"step": "CH3NCH2* → CH3NCH* + H*", "face": "CoAl(110)", "about": "Part of a network of reactions for the thermal atomic layer deposition of CoAl on itself. The slab was cut from the crystal at rev-vdW-DF2's lattice (a = 2.839 Å), and is 6.2 Å thick, with its lowest 50% of atoms held and Al and Co outermost. It's the face that NiAl and RhAl have lowest in rev-vdW-DF2, and its surface energy is 5% above that of CoAl's own lowest, (210), at the middle of the film's range of chemical potentials. In rev-vdW-DF2's tests of this slab with Cl, CO and an adatom, a finer k-mesh than the energies' moved an energy of adsorption by up to 0.02 eV (0.8%), a wider cell (where the site was the same) by 0.006 eV (0.3%), and more held layers by 0.04 eV (1.9%), where the percentages are of those energies' mean size. The clean slab has no moment in rev-vdW-DF2, but r²SCAN+rVV10 has a magnetic state that is 41 meV an atom lower, which isn't used.", "method": "Plane-wave PAW DFT in our DFT code. rev-vdW-DF2 made the structures and vibrations, from starts that learned potentials proposed, and r²SCAN+rVV10, optB88-vdW and RPBE are single points on those structures. optB88-vdW is close kin to rev-vdW-DF2, so their agreement shows little, and RPBE has no dispersion, so it binds large fragments too weakly. A star marks what is adsorbed. Each fragment is alone in its cell on a clean face, where a film that grows is crowded and rough. Energies are electronic, with no zero-point energy unless they say so. The slab is Al32Co32, with its lowest 32 atoms held, in a cell of 0.91 nm² by 22.5 Å, with a dipole correction. Its k-mesh is 2×2 shifted for structures and 3×3 shifted for energies, which are extrapolated from a Gaussian smearing of 0.2 eV. Each energy had a search for lower electronic states. rev-vdW-DF2's also tested for a magnet, and the other methods have spin only where it found one. Wavenumbers are with the slab held still, so by the reduced mass the stretch of a bond to one of its atoms is too low, by up to about half where that atom is much the lighter. Reactants and products are each at their lowest found, and apart, from runs that aren't among those timed here. Free molecules and solids were relaxed in rev-vdW-DF2 too, in cells and meshes of their own, and each method has one cutoff for them and the slab. Atoms count as bonded within 1.22 times the sum of their covalent radii plus 0.1 Å, and hollows of different stacking aren't told apart.", "search": "The learned potential PET-MAD began 18 scans and 40 guesses with the bonds half made, and refined the lowest, which it also tried at 24 other places. Another learned potential climbed from 32 copies of the lowest tops. DFT tried 1 of the lowest paths, and a lower one may exist. Moves between sites and conformers are taken to be faster than the step. One calculator jumped between all these structures, which is the likely cause of any warning on its trajectory's energy.", "known_errors": ["Against 15 barriers of small molecules on Ru, Rh, Ir and NiAl, derived from measurements (three are those of functionals that match molecular beams, one of them RPBE), the mean absolute error was 0.41 eV (46% of the mean size) in rev-vdW-DF2, 0.50 (55%) in r²SCAN+rVV10, 0.35 (39%) in optB88-vdW and 0.16 (18%) in RPBE. On average rev-vdW-DF2 put the 7 from the gas 0.56 eV (77%) too low, the 5 splittings on the surface 0.29 eV (31%) too low and the 3 recombinations 0.28 eV (22%) too high. In rev-vdW-DF2, 29 differences between them of over 0.2 eV (0.87 on average) were 58% off, and 86% had the right sign. So rev-vdW-DF2 missed our pass mark (0.2 eV and 25%, with differences under 50% off and 85% right in sign). RPBE met it. Trends between faces are barely tested. No measured case had a halogen, a precursor or a large ligand, or was on Mo or a silicide.", "A random 162 steps were searched again on PET-MAD alone, about three times as hard and from another seed. In rev-vdW-DF2 its top was over 0.1 eV lower (about 14% of a typical barrier) in 24, and that much higher in 11. Only 10 of the lower ones were converged saddles that lead to the products, and those were at most 0.5 eV lower.", "As a test of the program alone, VASP made r²SCAN+rVV10 single points on the same structures for 1099 steps of smaller fragments without spin. Its barriers differed from our DFT code's by a mean 0.004 eV (0.6% of their mean size), and by at most 0.03."], "outcome": "The top is a saddle that was converged on DFT's forces, with a negative curvature along its mode. DFT relaxations from its two sides gave the structures before and after it. Those could stop at 0.05 eV/Å, so either may be a shelf and no true minimum.", "top_above_the_reactants_eV": {"rev-vdW-DF2": 0.05, "r²SCAN+rVV10": 0.05, "optB88-vdW": 0.06, "RPBE": 0.06, "range": "0.01 eV, of values near zero (0.01 eV without RPBE)"}, "top_above_the_free_molecule_eV": {"rev-vdW-DF2": -1.96, "r²SCAN+rVV10": -2.31, "optB88-vdW": -1.82, "RPBE": -0.88, "range": "1.43 eV, 82% of their mean size (0.49 eV without RPBE)", "signs": "agree"}, "reaction_energy_eV": {"rev-vdW-DF2": -0.55, "r²SCAN+rVV10": -0.55, "optB88-vdW": -0.55, "RPBE": -0.54, "range": "0.01 eV, 2% of their mean size (0.00 eV without RPBE)", "signs": "agree"}, "rates": {"about": "By transition-state theory, at kT/h over the highest in free energy of the top and the two sides, with no tunnelling, diffusion or count of equivalent paths. Where two fragments meet, a constant is per site, and is to be multiplied by both coverages. The adsorbate's atoms vibrate harmonically on a rigid slab, with imaginary modes and those under 50 cm⁻¹ raised to that, which understates the entropy of what is loosely bound.", "°C": [200, 300, 400], "forward": "In every method its free energy only falls, so it's at the theory's ceiling of kT/h, about 1e13 per s.", "backward": {"rev-vdW-DF2_zero_point_change_to_the_top_eV": 0.02, "rev-vdW-DF2_prefactor_over_the_top_at_300_°C_per_s": "5.1e+12", "log10_rate_constant_per_s": {"rev-vdW-DF2": [5.8, 7.1, 7.9], "r²SCAN+rVV10": [5.8, 7.0, 7.9], "optB88-vdW": [5.8, 7.1, 7.9], "RPBE": [5.9, 7.1, 8.0], "range": [0.1, 0.1, 0.1], "range_without_RPBE": [0.0, 0.1, 0.0]}}, "from_the_gas": {"about": "Of an ideal gas that is trapped at every collision, and then either leaves or takes this step, on 15 sites a nm².", "collisions_per_site_and_s_at_10_Pa": [12000.0, 11000.0, 10000.0], "log10_chance_per_collision": {"rev-vdW-DF2": [0.0, 0.0, 0.0], "r²SCAN+rVV10": [0.0, 0.0, 0.0], "optB88-vdW": [0.0, 0.0, 0.0], "RPBE": [0.0, 0.0, 0.0], "range": [0.0, 0.0, 0.0], "range_without_RPBE": [0.0, 0.0, 0.0]}}}, "in_rev-vdW-DF2": {"apart": {"CH3NCH2*": "C to 1 Al and 2 Co; H to 1 Co; N to 1 Al and 1 Co", "CH3NCH*": "C to 1 Al and 2 Co; N to 1 Al and 1 Co", "H*": "H to 2 Co"}, "along_the_path": {"before": {"eV_against_the_top_on_the_structures_mesh": -0.05, "parting_C1–H2_Å": 1.24, "bonded": "C to 1 Al and 2 Co; H to 1 Co; N to 1 Al and 1 Co"}, "top": {"eV_against_the_top_on_the_structures_mesh": 0.0, "parting_C1–H2_Å": 1.51, "bonded": "C to 1 Al and 2 Co; H to 1 Co; N to 1 Al and 1 Co"}, "after": {"eV_against_the_top_on_the_structures_mesh": -0.48, "parting_C1–H2_Å": 2.71, "bonded": "C to 1 Al and 2 Co; H to 2 Co; N to 1 Al and 1 Co"}}, "at_the_top": {"bonds_to_the_slab_Å": {"C1–Co(s)": [1.94, 2.05], "C1–Al(s)": [2.43], "H2–Co(s)": [1.52], "N4–Al(s)": [1.96], "N4–Co(s)": [2.01]}, "own_bonds_Å": {"C1–H3": 1.1, "C1–N4": 1.39, "N4–C5": 1.47, "C5–H6": 1.1, "C5–H7": 1.1, "C5–H8": 1.1}, "bader_charge_e": -0.99, "bader_charges_e": {"C1": -0.03, "H2": -0.07, "H3": 0.04, "N4": -1.3, "C5": 0.31, "H6": 0.02, "H7": 0.02, "H8": 0.02}, "work_function_eV": {"clean": 5.0, "with_it": 4.21}, "d_band_centre_of_the_bonded_atoms_when_clean_eV": -0.72, "largest_move_of_a_slab_atom_Å": 0.2, "wavenumbers_cm-1": "636i 134 169 192 286 308 383 418 589 648 905 965 1089 1099 1223 1248 1391 1425 1434 1871 2916 2920 2991 3004", "structure_Å": "C1 0.00 0.00 1.37; H2 -1.16 -0.97 1.37; H3 0.57 -0.38 2.24; N4 -0.50 1.29 1.52; C5 -0.24 2.02 2.76; H6 -0.51 3.08 2.62; H7 0.82 1.95 3.05; H8 -0.88 1.61 3.57; Al(s) 1.69 -0.99 -0.06; Co(s) 0.74 1.26 -0.07; Co(s) -0.80 -0.96 -0.11; Al(s) -1.81 1.50 0.08"}}, "notes": ["No barrier was sought between the gas and its adsorbed state."], "run_times": ["a search for a fragment's poses with the learned potential PET-MAD (72 atoms): 411 s on 16 vCPUs (AMD EPYC).", "a search for a step's saddles with the learned potential PET-MAD (72 atoms): 734 s on 16 vCPUs (AMD EPYC).", "rev-vdW-DF2 search for a saddle and its ends in our DFT code, with the learned potential PET-MAD choosing the steps (72 atoms): 243 s on 16 vCPUs (AMD EPYC).", "rev-vdW-DF2 relaxation of a slab in our DFT code (64 atoms): 17 s on 16 vCPUs (AMD EPYC).", "rev-vdW-DF2 single point on a slab in our DFT code, with a search for lower electronic states, 3 runs (64 to 72 atoms): 11 to 345 s each on 16 vCPUs (AMD EPYC).", "r²SCAN+rVV10 single point on a slab in our DFT code, with a search for lower electronic states, 2 runs (64 to 72 atoms): 62 to 107 s each on 16 vCPUs (AMD EPYC).", "optB88-vdW single point on a slab in our DFT code, with a search for lower electronic states, 2 runs (64 to 72 atoms): 23 to 34 s each on 16 vCPUs (AMD EPYC, Intel Xeon).", "RPBE single point on a slab in our DFT code, with a search for lower electronic states, 2 runs (64 to 72 atoms): 15 to 42 s each on 16 vCPUs (AMD EPYC).", "searches for saddles and their ends with a learned potential, and not DFT (72 atoms): 26 s on one shared H100.", "rev-vdW-DF2 force constants of an adsorbate by finite differences in our DFT code, 2 runs (72 atoms): 319 to 425 s each on 16 vCPUs (AMD EPYC)."]}